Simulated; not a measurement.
{"material": "Al0.67Sc0.33N with Hf on 12.5% of the cation sites and compensating vacancies on 4.17% of the cation sites, stress-free", "series": ["Wurtzites with 6 Hf on cation sites and 2 cation vacancies, in a cell of 48 formula units, stress-free: the host changes", "Al0.67Sc0.33N with 3n Hf on cation sites and n cation vacancies, in a cell of 48 formula units, stress-free: the number n changes", "Al0.67Sc0.33N with 6 X on cation sites and 2 cation vacancies, in a cell of 48 formula units, stress-free: the element X changes"], "method": "Plane-wave PAW DFT in our DFT code, with static nuclei, in a neutral periodic cell of 48 formula units, Al24Sc16Hf6N48. Structures were searched with the learned potential PET-MAD, which also proposed the steps, and relaxed on r²SCAN+rVV10's forces at the k-point (¼, ¼, ¼). Values in r²SCAN, PBEsol and LDA are each relaxed again in that functional, on its own lattice, and HSE06's are single points on the r²SCAN+rVV10 structures. Energies, gaps and charges are taken on four k-points that include Γ, after a search for lower electronic states, which also tries spin in the main method, and in the others if the gap is narrow. A gap is between the last filled and the first empty level there, a defect's included. The smooth cutoff is centred at 570 eV, or 510 eV in HSE06. The cell's size and c/a are free, and it keeps its hexagonal or cubic shape. The cations are in one fixed quasi-random arrangement. Coordinations are Hoppe's effective ones, with their weighted bond lengths. PET-MAD tried each compensating vacancy or guest anion on each site in turn, separately in each stress-free phase. The layered structure is the wurtzite's own cell, relaxed with each column's mean buckling held at zero, so it needn't be a minimum. Rock salt and zinc blende have a quasi-random arrangement of their own. Two cells' levels are lined up by the mean electrostatic potential at their N atoms. There is no vibrational, surface or interface energy.", "known_errors": ["The checks against measurements give mean differences, for r²SCAN+rVV10 unless another method is named. Our marks were set beforehand. A value's is in brackets, and changes between compositions or stresses have to be within 50% of their size, with 80% going the right way.", "The lattice constant a, against AlScN and GaScN films: 0.8% off on 13 values (mark 1%); the changes are 31% off; 9 of 9 go the right way. This met our marks.", "The ratio c/a, against AlScN, AlBN, GaScN and ZnMgO films: 0.9% off on 20 values (mark 1.5%); the changes are 33% off; 12 of 12 go the right way. This met our marks.", "The HSE06 gap, against AlScN, AlBN, AlYN and ZnMgO films: 12% off on 13 values (mark 10%); the changes are 39% off; 7 of 8 go the right way. This missed our marks.", "The dopant's share past which rock salt is lower than wurtzite, against where it first appears in films: 33% off on 4 values (mark 25%). This missed our marks. It's 49% against 35 to 40% in AlScN, 37% against 58% in ZnMgO, and 19% against 30% in AlCrN.", "Other dopants weren't checked, nor the effects of vacancies or strain.", "VASP's r²SCAN+rVV10 differs by 1% on 7 energies (of 339 meV per formula unit on average).", "In undoped crystals, on 33 energies (of 350 meV per formula unit on average), the differences from the RPA are 3% for r²SCAN+rVV10, 5% for r²SCAN, 9% for PBEsol, 6% for LDA and 4% for HSE06.", "A doped cell's stress-free phases are searched twice, the second time harder. So a lower form may remain.", "Another quasi-random arrangement of the dopants changed 36 energies between phases by 5% on average, and 27 meV per formula unit at most."], "energy_over_the_wurtzite_phase_meV_per_formula_unit": {"layered hexagonal (held flat)": {"r²SCAN+rVV10": 38.0, "r²SCAN": 44.9, "PBEsol": 14.8, "LDA": 10.5, "HSE06": 37.8, "methods_agree_on_the_sign": "yes"}, "rock salt": {"r²SCAN+rVV10": 17.7, "r²SCAN": 61.6, "PBEsol": -36.3, "LDA": -57.2, "HSE06": 36.8, "methods_agree_on_the_sign": "no"}, "zinc blende": {"r²SCAN+rVV10": 195.6, "r²SCAN": 188.4, "PBEsol": 191.0, "LDA": 203.6, "HSE06": 198.4, "methods_agree_on_the_sign": "yes"}}, "lowest_of_these": {"r²SCAN+rVV10": "wurtzite", "r²SCAN": "wurtzite", "PBEsol": "rock salt", "LDA": "rock salt", "HSE06": "wurtzite"}, "changes": {"from": "AlN with Sc on 33.3% of the cation sites, stress-free", "the layered hexagonal (held flat) phase's energy over the wurtzite phase's, in meV per formula unit": {"r²SCAN+rVV10": -37.6, "r²SCAN": -41.4, "PBEsol": -25.9, "LDA": -20.5, "HSE06": -36.3, "methods_agree_on_the_sign": "yes"}, "the rock salt phase's energy over the wurtzite phase's, in meV per formula unit": {"r²SCAN+rVV10": -84.2, "r²SCAN": -85.8, "PBEsol": -62.7, "LDA": -60.5, "HSE06": -72.2, "methods_agree_on_the_sign": "yes"}, "the zinc blende phase's energy over the wurtzite phase's, in meV per formula unit": {"r²SCAN+rVV10": 92.0, "r²SCAN": 86.3, "PBEsol": 92.1, "LDA": 100.4, "HSE06": 91.5, "methods_agree_on_the_sign": "yes"}, "the wurtzite phase's gap, in eV": {"r²SCAN+rVV10": -1.07, "r²SCAN": -1.04, "PBEsol": -1.17, "LDA": -1.26, "HSE06": -1.18, "methods_agree_on_the_sign": "yes"}, "the wurtzite phase's last filled and first empty levels, in eV": {"HSE06": [0.7, -0.47]}}, "phases": {"wurtzite": {"search": "PET-MAD relaxed 211 starts, of which 167 kept this phase, and r²SCAN+rVV10 refined 4.", "r²SCAN+rVV10": {"a_A": 3.386, "c_A": 4.786, "c_over_a": 1.413, "mean_u": 0.4282, "least_and_most_buckling_of_a_column_A": [-0.01, 0.51], "volume_per_cation_site_A3": 23.76, "by_element": {"Al": {"coordination": 3.9, "bond_A": 1.909, "bader_charge_e": 2.49}, "Sc": {"coordination": 4.2, "bond_A": 2.106, "bader_charge_e": 1.89}, "Hf": {"coordination": 4.4, "bond_A": 2.083, "bader_charge_e": 2.34}, "N": {"coordination": 3.7, "bond_A": 1.98, "bader_charge_e": -2.17}}}, "r²SCAN": {"a_A": 3.387, "c_A": 4.814}, "PBEsol": {"a_A": 3.404, "c_A": 4.709}, "LDA": {"a_A": 3.385, "c_A": 4.636}, "gap_eV": {"r²SCAN+rVV10": 2.63, "r²SCAN": 2.71, "PBEsol": 2.02, "LDA": 1.88, "HSE06": 3.4}, "lowest_sites_found": [{"what": "cation vacancy", "bonded_sites": ["N", "N", "N", "N"], "nearest_dopant_A": 3.1, "nearest_vacancy_A": 4.6}, {"what": "cation vacancy", "bonded_sites": ["N", "N", "N", "N"], "nearest_dopant_A": 3.1, "nearest_vacancy_A": 4.6}]}, "layered hexagonal (held flat)": {"r²SCAN+rVV10": {"a_A": 3.491, "c_A": 4.367, "c_over_a": 1.251, "mean_u": 0.5, "least_and_most_buckling_of_a_column_A": [0.0, 0.0], "volume_per_cation_site_A3": 23.05, "by_element": {"Al": {"coordination": 4.3, "bond_A": 1.973, "bader_charge_e": 2.51}, "Sc": {"coordination": 4.7, "bond_A": 2.122, "bader_charge_e": 1.89}, "Hf": {"coordination": 4.8, "bond_A": 2.093, "bader_charge_e": 2.33}, "N": {"coordination": 4.3, "bond_A": 2.034, "bader_charge_e": -2.17}}}, "r²SCAN": {"a_A": 3.496, "c_A": 4.376}, "PBEsol": {"a_A": 3.494, "c_A": 4.35}, "LDA": {"a_A": 3.467, "c_A": 4.309}, "gap_eV": {"r²SCAN+rVV10": 1.62, "r²SCAN": 1.64, "PBEsol": 1.23, "LDA": 1.17, "HSE06": 2.37}, "last_filled_and_first_empty_levels'_shifts_from_the_wurtzite_phase_eV": {"HSE06": [0.64, -0.4]}}, "rock salt": {"search": "PET-MAD relaxed 171 starts, of which 171 kept this phase, and r²SCAN+rVV10 refined 12.", "r²SCAN+rVV10": {"a_A": 4.295, "volume_per_cation_site_A3": 19.8, "by_element": {"Al": {"coordination": 5.7, "bond_A": 2.078, "bader_charge_e": 2.52}, "Sc": {"coordination": 5.9, "bond_A": 2.184, "bader_charge_e": 1.89}, "Hf": {"coordination": 5.8, "bond_A": 2.158, "bader_charge_e": 2.38}, "N": {"coordination": 5.5, "bond_A": 2.122, "bader_charge_e": -2.19}}}, "r²SCAN": {"a_A": 4.302}, "PBEsol": {"a_A": 4.289}, "LDA": {"a_A": 4.254}, "gap_eV": {"r²SCAN+rVV10": 0.73, "r²SCAN": 0.76, "PBEsol": 0.31, "LDA": 0.24, "HSE06": 1.4}, "last_filled_and_first_empty_levels'_shifts_from_the_wurtzite_phase_eV": {"HSE06": [0.48, -1.53]}, "lowest_sites_found": [{"what": "cation vacancy", "bonded_sites": ["N", "N", "N", "N", "N", "N"], "nearest_dopant_A": 3.0, "nearest_vacancy_A": 5.3}, {"what": "cation vacancy", "bonded_sites": ["N", "N", "N", "N", "N", "N"], "nearest_dopant_A": 3.0, "nearest_vacancy_A": 5.3}]}, "zinc blende": {"search": "PET-MAD relaxed 171 starts, of which 171 kept this phase, and r²SCAN+rVV10 refined 13.", "r²SCAN+rVV10": {"a_A": 4.62, "volume_per_cation_site_A3": 24.64, "by_element": {"Al": {"coordination": 4.0, "bond_A": 1.916, "bader_charge_e": 2.48}, "Sc": {"coordination": 3.9, "bond_A": 2.081, "bader_charge_e": 1.87}, "Hf": {"coordination": 4.0, "bond_A": 2.031, "bader_charge_e": 2.27}, "N": {"coordination": 3.7, "bond_A": 1.975, "bader_charge_e": -2.15}}}, "r²SCAN": {"a_A": 4.628}, "PBEsol": {"a_A": 4.618}, "LDA": {"a_A": 4.58}, "gap_eV": {"r²SCAN+rVV10": 1.77, "r²SCAN": 1.8, "PBEsol": 1.43, "LDA": 1.42, "HSE06": 2.44}, "last_filled_and_first_empty_levels'_shifts_from_the_wurtzite_phase_eV": {"HSE06": [0.28, -0.68]}, "lowest_sites_found": [{"what": "cation vacancy", "bonded_sites": ["N", "N", "N", "N"], "nearest_dopant_A": 3.3, "nearest_vacancy_A": 5.7}, {"what": "cation vacancy", "bonded_sites": ["N", "N", "N", "N"], "nearest_dopant_A": 3.3, "nearest_vacancy_A": 5.7}]}}, "r²SCAN+rVV10_structure_of_the_wurtzite_phase": {"cell_A": [[10.158, 0.0, 0.0], [0.0, 11.729, 0.0], [0.0, 0.0, 9.572]], "fractional_positions": {"Al": "0.9985 0.0083 0.0094; 0.1658 0.2385 0.0170; 0.9885 0.1555 0.2527; 0.9915 0.0015 0.5095; 0.9939 0.1589 0.7624; 0.1554 0.9247 0.2589; 0.0027 0.4964 0.5133; 0.1617 0.9263 0.7573; 0.3429 0.1623 0.2624; 0.5085 0.4059 0.2741; 0.5123 0.2408 0.5055; 0.3443 0.5000 0.0190; 0.4980 0.7561 0.0071; 0.5097 0.9229 0.2628; 0.5091 0.7599 0.5090; 0.5028 0.9157 0.7536; 0.8347 0.2436 0.0090; 0.6668 0.1614 0.2579; 0.6688 0.0027 0.5122; 0.8324 0.2330 0.5073; 0.6732 0.1607 0.7584; 0.8299 0.9268 0.2606; 0.6627 0.6798 0.7580; 0.8341 0.9293 0.7552", "Sc": "0.1656 0.4117 0.2329; 0.9942 0.4956 0.9822; 0.1607 0.7555 0.9686; 0.1581 0.7526 0.5172; 0.3298 0.9988 0.0035; 0.4991 0.2535 0.9931; 0.3340 0.9887 0.4900; 0.3365 0.1610 0.7371; 0.5113 0.4206 0.7056; 0.3362 0.6821 0.2399; 0.3390 0.5049 0.4742; 0.3430 0.6713 0.7457; 0.6670 0.0014 0.9951; 0.8247 0.4080 0.2723; 0.8346 0.7623 0.9710; 0.6616 0.6694 0.2491", "Hf": "0.1571 0.2433 0.4818; 0.1760 0.4079 0.7541; 0.9959 0.6720 0.2292; 0.8290 0.4099 0.7183; 0.6602 0.4993 0.9811; 0.8313 0.7522 0.5149", "N": "0.9941 0.0009 0.2061; 0.1653 0.2286 0.2238; 0.9844 0.1540 0.4494; 0.1571 0.4161 0.4604; 0.9986 0.0038 0.7056; 0.1491 0.2377 0.6980; 0.0018 0.1706 0.9620; 0.1831 0.4054 0.9791; 0.9912 0.4921 0.2038; 0.1625 0.7699 0.2108; 0.9941 0.6495 0.4572; 0.1438 0.9246 0.4560; 0.0069 0.4883 0.7220; 0.1791 0.7695 0.7327; 0.9945 0.6651 0.0032; 0.1508 0.9339 0.9553; 0.3352 0.0008 0.2323; 0.5019 0.2440 0.2175; 0.3437 0.1681 0.4680; 0.4965 0.3957 0.4704; 0.3353 0.9890 0.7131; 0.5194 0.2396 0.7080; 0.3212 0.1707 0.9572; 0.4859 0.4227 0.9431; 0.3497 0.4947 0.2237; 0.5016 0.7728 0.2024; 0.3447 0.6876 0.4673; 0.5189 0.9177 0.4601; 0.3311 0.4999 0.6923; 0.5128 0.7611 0.7065; 0.3438 0.6596 0.9781; 0.4967 0.9082 0.9495; 0.6668 0.0035 0.2137; 0.8308 0.2338 0.2072; 0.6695 0.1613 0.4568; 0.8595 0.3933 0.4893; 0.6653 0.0026 0.7142; 0.8339 0.2261 0.7046; 0.6774 0.1726 0.9543; 0.8270 0.3965 0.9481; 0.6536 0.4880 0.2024; 0.8313 0.7704 0.2172; 0.6619 0.6857 0.4604; 0.8309 0.9295 0.4621; 0.6750 0.5204 0.7447; 0.8124 0.7709 0.7284; 0.6536 0.6765 0.9667; 0.8472 0.9367 0.9505"}}, "run_times": ["one phase's search with PET-MAD, and its r²SCAN+rVV10 relaxations in our DFT code, 6 runs (94 atoms): 435 to 2,374 s each on 8 vCPUs (AMD EPYC, Intel Xeon).", "one route's r²SCAN+rVV10 relaxations and elastic bands in our DFT code, with starts and steps from PET-MAD (94 atoms): 327 s on 8 vCPUs (Intel Xeon).", "r²SCAN+rVV10 single points in our DFT code, with a search for lower electronic states and Bader charges (94 atoms): 950 s on 8 vCPUs (Intel Xeon).", "the phases, bands and saddle relaxed again in r²SCAN, in our DFT code, with steps from PET-MAD (94 atoms): 253 s on 8 vCPUs (Intel Xeon).", "r²SCAN single points in our DFT code, with a search for lower electronic states (94 atoms): 301 s on 8 vCPUs (Intel Xeon).", "the phases, bands and saddle relaxed again in PBEsol, in our DFT code, with steps from PET-MAD (94 atoms): 637 s on 8 vCPUs (Intel Xeon).", "PBEsol single points in our DFT code, with a search for lower electronic states (94 atoms): 209 s on 8 vCPUs (Intel Xeon).", "the phases, bands and saddle relaxed again in LDA, in our DFT code, with steps from PET-MAD (94 atoms): 175 s on 8 vCPUs (Intel Xeon).", "LDA single points in our DFT code, with a search for lower electronic states (94 atoms): 419 s on 8 vCPUs (Intel Xeon).", "HSE06 single points in our DFT code, with a search for lower electronic states (94 atoms): 71 s on one H100."]}